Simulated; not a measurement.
{"title": "Se in place of Ge, by its depth in H-covered Ge(111)", "sort": "surface segregation", "process": "epitaxy on Ge from the vapour, or its doping, pretreatment or contamination", "equation": "Se (deep) + Ge (shallow) → Se (shallow) + Ge (deep)", "surface": "H-covered Ge(111): unreconstructed. Each dangling bond bears H.", "series": [{"series": "surface segregation, as the dopant changes (crystal: Ge; face: (111); cover: H)", "what_changes": "the dopant", "here": "Se"}, {"series": "surface segregation, as the crystal changes (dopant: Se; face: (111); cover: H)", "what_changes": "the crystal", "here": "Ge"}, {"series": "surface segregation, as the face changes (dopant: Se; crystal: Ge; cover: H)", "what_changes": "the face", "here": "(111)"}], "method": {"slab": "The slab has 12 atomic layers, and was built at the bulk's r²SCAN+rVV10 lattice constants. Its lowest two layers are held, as is the underside's ending of H. The top's reconstruction and cover were chosen, and weren't tested against others. The dopant was relaxed from the lattice's sites, and from those with four neighbours in the lattice also with one bond stretched. No other form, such as an interstitial, was searched for. For this record DFT relaxed all but the 27 held atoms of the slab's 126 (Ge₁₀₇H₁₈Se), in a periodic cell of 12.00 by 12.00 Å at 120° (1.25 nm²) that is 32.5 Å high.", "dft": "Plane-wave PAW DFT in our DFT code, with a cutoff of 510 eV (around which the plane waves fade out), a 2×2 mesh of k-points shifted from Γ by 0.5 and 0.5 of a step, Gaussian smearing of 0.02 eV and a dipole correction. Each gas is one molecule in a box, at the same cutoff. Structures were converged on r²SCAN+rVV10's own forces, to 0.03 eV/Å unless a doubt says otherwise, by our optimiser, in which a learned potential only chooses the next point. Each energy is then a single point with a search for lower electronic states, magnetic ones included. The values in HSE06-D3(BJ), rev-vdW-DF2 and RPBE are such single points on r²SCAN+rVV10's structures, and not those methods' own minima or saddles. RPBE has no dispersion term, so can put a state that dispersion binds, as it does a large adsorbed molecule, far too high.", "search": "Each slab was relaxed by DFT from the built lattice, with no search for rebuilt forms, so a lower form may exist."}, "known_errors": ["This sort of step missed our check against measurements. Against 6 measured segregation enthalpies on Si(001) and Ge(001), r²SCAN+rVV10 was off by 0.29 eV on average (53% of their mean size), and too low in 4. On the same structures the error was 0.30 eV (53%) in HSE06-D3(BJ), 0.26 eV (47%) in rev-vdW-DF2, 0.28 eV (51%) in RPBE. Of 9 differences over 0.3 eV between those cases, r²SCAN+rVV10 had the right sign in 8, and was off by 0.39 eV (72%) on average. The references are all one laboratory's, from growth that may not have reached equilibrium, and no compound was checked.", "On our structures, mostly of non-metals, VASP's single points repeated 133 of r²SCAN+rVV10's barriers to 0.008 eV on average (1% of their mean size), and 159 reaction energies to 0.012 eV (1%). A finer k-mesh moved such values by under 0.01 eV on average (under 1%), and by 0.17 eV at most.", "Segregation energies can depend more on the k-mesh than that average, where the dopant gives a carrier. A dopant can also give its carrier to the surface's own states, and its energy then needn't have levelled off by the deep reference's layer.", "Energies are electronic ones, extrapolated to no smearing, with no zero-point, thermal or entropy terms and no spin–orbit coupling. They hold for this slab and coverage, and the slab's size wasn't varied for this case."], "doubts": ["Some of these results are doubtful; see the notes after them."], "values": [{"quantity": "segregation energy to the top atomic layer", "definition": "The neutral slab's energy with the Se atom there, less that with it in the eighth atomic layer, so it's negative where the shallower site is favoured. There is one Se atom to 125 Å² of the face, so neither state is the dilute bulk's. In a covered site the Se atom starts bonded to that site's H.", "eV": {"r²SCAN+rVV10": -0.64, "HSE06-D3(BJ)": -0.77, "rev-vdW-DF2": -0.52, "RPBE": -0.53}, "agreement": "The slab's 3 methods with dispersion agree on the sign, and span 0.25 eV, or 39% of r²SCAN+rVV10's value. RPBE, without dispersion, has the same sign as r²SCAN+rVV10."}, {"quantity": "segregation energy to the second atomic layer", "definition": "As for the value before, at this site.", "eV": {"r²SCAN+rVV10": -0.58, "HSE06-D3(BJ)": -0.74, "rev-vdW-DF2": -0.54, "RPBE": -0.53}, "agreement": "The slab's 3 methods with dispersion agree on the sign, and span 0.20 eV, or 34% of r²SCAN+rVV10's value. RPBE, without dispersion, has the same sign as r²SCAN+rVV10."}, {"quantity": "segregation energy to the third atomic layer", "definition": "As for the value before, at this site.", "eV": {"r²SCAN+rVV10": 0.04, "HSE06-D3(BJ)": 0.07, "rev-vdW-DF2": 0.01, "RPBE": -0.02}, "agreement": "The slab's 3 methods with dispersion agree on the sign, and span 0.06 eV."}, {"quantity": "segregation energy to the fourth atomic layer", "definition": "As for the value before, at this site.", "eV": {"r²SCAN+rVV10": 0.03, "HSE06-D3(BJ)": 0.02, "rev-vdW-DF2": 0.02, "RPBE": 0.01}, "agreement": "The slab's 3 methods with dispersion agree on the sign, and span 0.01 eV."}, {"quantity": "segregation energy to the top atomic layer, with that site's H gone to the gas as ½ H₂", "definition": "The energy of the slab with a bare Se atom in its top layer and of half a H₂ molecule, less that of the wholly covered slab with the Se atom in the eighth atomic layer.", "eV": {"r²SCAN+rVV10": -1.34, "HSE06-D3(BJ)": -1.39, "rev-vdW-DF2": -1.22, "RPBE": -1.32}, "agreement": "The slab's 3 methods with dispersion agree on the sign, and span 0.17 eV, or 13% of r²SCAN+rVV10's value. RPBE, without dispersion, has the same sign as r²SCAN+rVV10."}], "notes": ["In HSE06-D3(BJ) the total moment of the state “Se in the top atomic layer, without that site's H” doesn't fit the number of electrons, since levels are partly filled over the k-points. A state with a gap may lie lower in that method."], "states": {"about": "All of these are r²SCAN+rVV10's, unless a key names another method. An atom's number is its place in the cell, and a bonded neighbour is any atom within about 1.3 times the sum of the covalent radii, which at a saddle can be a mere contact. Bader's charges are left out where their basins were doubtful, and on a slab with covalent bonds between like atoms, where their signs can mislead. Löwdin's are on another scale, and are too positive by the electrons that their orbitals miss, as their mean shows. A slab's gap and edges are those of the whole thin slab at its k-points, surface states and underside included, so they aren't the material's own. Those points omit Γ, so they can overstate even the slab's gap, and serve only to compare states. Where a molecule has no bound empty level, its LUMO is a state of its box. The dipole is the whole cell's, and is positive where its positive end is on top.", "each": [{"state": "Se in the top atomic layer", "formula": "Ge₁₀₇H₁₈Se", "forms_relaxed_by_dft": 1, "bonded_neighbours_Å": {"Se5": "H125 1.54, Ge14 2.53, Ge18 2.53, Ge17 2.93"}, "loewdin_charges_e": {"Se5": 0.15, "mean of all atoms": 0.03}, "gap_eV": {"r²SCAN+rVV10": 0.89, "HSE06-D3(BJ)": 1.24}, "band_edges_from_the_vacuum_eV": {"r²SCAN+rVV10": {"highest_filled": -4.55, "lowest_empty": -3.66}, "HSE06-D3(BJ)": {"highest_filled": -4.7, "lowest_empty": -3.46}}, "dipole_e_Å": 0.02, "positions_Å": "Se5 2.56 5.45 25.15; Ge14 2.11 3.33 23.86; Ge17 0.28 6.77 23.86; Ge18 4.18 6.90 23.86; H125 3.79 4.74 25.74"}, {"state": "Se in the second atomic layer", "formula": "Ge₁₀₇H₁₈Se", "forms_relaxed_by_dft": 2, "bonded_neighbours_Å": {"Se14": "Ge23 2.46, Ge1 2.49, Ge5 2.49"}, "loewdin_charges_e": {"Se14": 0.05, "mean of all atoms": 0.03}, "gap_eV": {"r²SCAN+rVV10": 0.96, "HSE06-D3(BJ)": 1.32}, "band_edges_from_the_vacuum_eV": {"r²SCAN+rVV10": {"highest_filled": -4.79, "lowest_empty": -3.83}, "HSE06-D3(BJ)": {"highest_filled": -4.95, "lowest_empty": -3.63}}, "dipole_e_Å": -0.16, "positions_Å": "Ge1 0.05 2.30 24.52; Ge5 2.03 5.73 24.52; Se14 2.12 3.40 23.66; Ge23 1.96 3.49 21.21"}, {"state": "Se in the third atomic layer", "formula": "Ge₁₀₇H₁₈Se", "forms_relaxed_by_dft": 2, "bonded_neighbours_Å": {"Se23": "Ge28 2.62, Ge32 2.62, Ge31 2.65, Ge14 2.66"}, "loewdin_charges_e": {"Se23": 0.01, "mean of all atoms": 0.03}, "gap_eV": {"r²SCAN+rVV10": 0.28, "HSE06-D3(BJ)": 0.42}, "band_edges_from_the_vacuum_eV": {"r²SCAN+rVV10": {"highest_filled": -3.79, "lowest_empty": -3.51}, "HSE06-D3(BJ)": {"highest_filled": -3.77, "lowest_empty": -3.35}}, "dipole_e_Å": 0.03, "positions_Å": "Ge14 2.05 3.44 24.31; Se23 2.04 3.44 21.66; Ge28 2.02 1.06 20.58; Ge31 -0.05 4.65 20.55; Ge32 4.09 4.65 20.58"}, {"state": "Se in the fourth atomic layer", "formula": "Ge₁₀₇H₁₈Se", "forms_relaxed_by_dft": 2, "bonded_neighbours_Å": {"Se31": "Ge26 2.59, Ge22 2.59, Ge23 2.62, Ge40 2.65"}, "loewdin_charges_e": {"Se31": 0.03, "mean of all atoms": 0.03}, "gap_eV": {"r²SCAN+rVV10": 0.21, "HSE06-D3(BJ)": 0.35}, "band_edges_from_the_vacuum_eV": {"r²SCAN+rVV10": {"highest_filled": -3.66, "lowest_empty": -3.45}, "HSE06-D3(BJ)": {"highest_filled": -3.63, "lowest_empty": -3.27}}, "dipole_e_Å": 0.06, "positions_Å": "Ge22 -2.09 3.38 21.51; Ge23 2.15 3.38 21.54; Ge26 0.03 7.05 21.50; Se31 0.02 4.61 20.64; Ge40 0.00 4.62 17.99"}, {"state": "Se in the eighth atomic layer", "formula": "Ge₁₀₇H₁₈Se", "forms_relaxed_by_dft": 2, "bonded_neighbours_Å": {"Se68": "Ge77 2.60, Ge55 2.60, Ge59 2.60, Ge56 2.63"}, "loewdin_charges_e": {"Se68": 0.03, "mean of all atoms": 0.03}, "gap_eV": {"r²SCAN+rVV10": 0.21, "HSE06-D3(BJ)": 0.33}, "band_edges_from_the_vacuum_eV": {"r²SCAN+rVV10": {"highest_filled": -3.71, "lowest_empty": -3.51}, "HSE06-D3(BJ)": {"highest_filled": -3.66, "lowest_empty": -3.33}}, "dipole_e_Å": -0.02, "positions_Å": "Ge55 -0.11 2.23 14.96; Ge56 4.13 2.23 14.97; Ge59 2.02 5.91 14.96; Se68 2.00 3.47 14.06; Ge77 2.00 3.47 11.46"}, {"state": "Se in the top atomic layer, without that site's H", "formula": "Ge₁₀₇H₁₇Se", "forms_relaxed_by_dft": 1, "bonded_neighbours_Å": {"Se5": "Ge17 2.49, Ge18 2.53, Ge14 2.53"}, "loewdin_charges_e": {"Se5": -0.08, "mean of all atoms": 0.03}, "gap_eV": {"r²SCAN+rVV10": 0.0, "HSE06-D3(BJ)": 0.0}, "dipole_e_Å": 0.04, "positions_Å": "Se5 2.00 5.77 24.71; Ge14 1.95 3.40 23.84; Ge17 -0.02 6.94 23.83; Ge18 4.03 7.00 23.84"}, {"state": "H₂ in the gas", "formula": "H₂", "bonded_neighbours_Å": {"H1": "H2 0.74"}, "loewdin_charges_e": {"H1": 0.04, "mean of all atoms": 0.04}, "homo_lumo_gap_eV": {"r²SCAN+rVV10": 10.91, "HSE06-D3(BJ)": 11.48}}]}, "notes_on_the_results": {"doubts": ["As DFT relaxed the state “Se in the third atomic layer”, Ge14–Se23 formed.", "The slab is bonded otherwise in the state “Se in the second atomic layer” than in “Se in the eighth atomic layer” (Ge2–Se14 parted), so the energy between them includes that rebuilding."]}, "run_times": ["r²SCAN+rVV10 relaxation in our DFT code, with the learned potential PET-MAD choosing the steps, 9 runs (126 atoms): 259 to 1,259 s each on 16 vCPUs (AMD EPYC, Intel Xeon).", "r²SCAN+rVV10 single point in our DFT code, with a search for lower electronic states, 9 runs (126 atoms): 340 to 1,099 s each on 16 vCPUs (AMD EPYC, AMD EPYC 9755, Intel Xeon, Intel Xeon Platinum 8259CL).", "r²SCAN+rVV10 relaxation in our DFT code, with the learned potential PET-MAD choosing the steps (125 atoms): 257 s on 32 vCPUs (AMD EPYC).", "r²SCAN+rVV10 single point in our DFT code, with a search for lower electronic states (125 atoms): 575 s on 32 vCPUs (Intel Xeon).", "r²SCAN+rVV10 relaxation of a molecule in our DFT code, with the learned potential PET-MAD choosing the steps (2 atoms): 15 s on 8 vCPUs (AMD EPYC).", "r²SCAN+rVV10 single point of a molecule in our DFT code, with a search for lower electronic states (2 atoms): 18 s on 8 vCPUs (AMD EPYC).", "rev-vdW-DF2 single point in our DFT code, with a search for lower electronic states, 5 runs (126 atoms): 233 to 840 s each on 16 vCPUs (AMD EPYC, AMD EPYC 9755, Intel Xeon, Intel Xeon 6975P-C).", "RPBE single point in our DFT code, with a search for lower electronic states, 5 runs (126 atoms): 270 to 859 s each on 16 vCPUs (AMD EPYC, AMD EPYC 9755, Intel Xeon).", "HSE06-D3(BJ) single point in our DFT code, with a search for lower electronic states, 6 runs (125 to 126 atoms): 38 to 48 s each on one H100.", "rev-vdW-DF2 single point in our DFT code, with a search for lower electronic states (125 atoms): 271 s on 32 vCPUs (Intel Xeon).", "RPBE single point in our DFT code, with a search for lower electronic states (125 atoms): 112 s on 32 vCPUs (AMD EPYC).", "rev-vdW-DF2 single point of a molecule in our DFT code, with a search for lower electronic states (2 atoms): 9 s on 8 vCPUs (AMD EPYC).", "RPBE single point of a molecule in our DFT code, with a search for lower electronic states (2 atoms): 6 s on 8 vCPUs (AMD EPYC).", "HSE06-D3(BJ) single point of a molecule in our DFT code, with a search for lower electronic states (2 atoms): 9 s on 8 vCPUs (AMD EPYC).", "ωB97M-V single point of a molecule in our DFT code, with a search for lower electronic states (2 atoms): 22 s on 8 vCPUs (AMD EPYC)."]}